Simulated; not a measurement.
{"formula": "BaIn2Te4", "space_group": "I422", "property": "large polarons", "method": {"name": "r²SCAN+rVV10, by Fröhlich's model and Feynman's solution of it, from the band masses, the Born charges and the vibrations at Γ, with the response to a field in r²SCAN", "program": "dft", "known_error": "In our tests on six simple semiconductors and halides, the electrons' coupling lay within 20% of the value that follows from measurements in five (listed by Devreese, arXiv:cond-mat/0004497) and was half of it in CuCl (whose measured phonon we took from memory), and holes, edges of d or f bands and compounds of Pb, Bi or Po weren't tested."}, "notes": ["Spin–orbit coupling is left out. Where an edge is made of the levels of In or Te, other than s levels, it can change that carrier's mass severalfold, and the other values change with the mass.", "Masses are in electron masses, at the polar phonons' energy from each band edge, and α is the Fröhlich coupling. The model leaves out short-range forces, which can trap a carrier whatever its α.", "Here k is in the reciprocal vectors of the cell that is given.", "The remaining notes are on the crystal's structure and ground state.", "Without spin–orbit coupling, a narrow gap in r²SCAN+rVV10 of a compound of Sb, Te, Hg or Tl can be too wide as well as too narrow.", "With spin–orbit coupling a gap in r²SCAN+rVV10 is usually too narrow, so it needn't be nearer the real one than the gap without."], "caution": "Some of these results are doubtful; see the notes after them.", "structure": {"cell": {"a": 8.57, "c": 7.121}, "sites": [["Ba", "2a", 0, 0, 0], ["In", "4c", 0, 0.5, 0], ["Te", "8j", 0.32, 0.82, 0.25]], "relaxed_in": "r²SCAN+rVV10", "starting_structure": "a calculated one from the Materials Project"}, "values": {"electron_frohlich_coupling": 0.677, "electron_polaron_binding_meV": 12, "electron_polaron_mass_m_e": 0.28, "hole_frohlich_coupling": 1.02, "hole_polaron_binding_meV": 17, "hole_polaron_mass_m_e": 0.46, "mean_longitudinal_polar_phonon_meV": 17}, "ground_state": {"method": "r²SCAN+rVV10", "program": "dft", "energy_above_hull_meV_per_atom": 12, "magnetic_order": "none"}, "notes_on_the_results": {"notes": ["ε∞ is 7.70 and ε₀ is 12.1, and 1/ε∞ − 1/ε₀, as a mean over directions, is 0.0471. The longitudinal polar modes that screen most lie between 10 and 22 meV.", "Electrons, at the zone-boundary point k = (1, 0, 0): the conductivity mass is 0.25, and α uses ⟨√m⟩² = 0.25. Summed over the polar modes, α is 0.68, and with a mean phonon of 17 meV the length √(ħ/2mω) is 30.2 Å. The polaron is bound by 11.6 meV, and its mass is 0.28.", "Holes, at Γ: the conductivity mass is 0.35, and α uses ⟨√m⟩² = 0.53. Summed over the polar modes, α is 1.02, and with a mean phonon of 17 meV the length √(ħ/2mω) is 20.6 Å. The polaron is bound by 17.5 meV, and its mass is 0.46. With the band's anisotropy, the coupling is taken to add to the polaron's mass as α = 1.55 would in a round band. By direction and band, the masses run from about 0.13 to 1.6 or more, so one mass stands for them only roughly.", "With so narrow a calculated gap, ε∞ and a light band's mass can be far off, and the polarons' values with them.", "The remaining notes are on the crystal's structure and ground state.", "The crystal lies 12 meV per atom above another structure of this formula, one from the Materials Project in space group Cccm."]}, "run_times": {"this_property": ["r²SCAN+rVV10 finite-difference Γ-point phonons with their ground state (7 atoms, 5×5×5 k-mesh): 29 s on 16 vCPUs (AMD EPYC).", "r²SCAN DFPT permittivity and Born charges with their ground state (7 atoms, 5×5×5 k-mesh, further k-points of its own for the field's response): 23 s on 16 vCPUs (AMD EPYC).", "r²SCAN+rVV10 single point with band energies, 5 runs (7 atoms, 32 k-points): from 4 s (bands at 6 k-points) to 11 s (bands at 49 k-points) on 4 vCPUs (AMD EPYC), summing to 37 s.", "Together these used 16 vCPU-minutes."]}}